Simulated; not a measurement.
{"formula": "ZnGa2Se2S2", "space_group": "P1", "property": "orbital make-up of the electronic states", "method": {"name": "r²SCAN, with Löwdin's projections of the states", "program": "our DFT code", "known_error": "In our tests on 61 crystals, our DFT code and VASP agreed within 0.05 eV on a centre and 1 point on a share nine times in ten, but another choice of orbitals often changes a share by 10 to 60% of itself, and typically moves a centre by 0.1 eV, or by 0.3 for an early metal's d and 0.7 for a metal's p."}, "notes": ["Our DFT code projects the states on free atoms' orbitals, made orthogonal by Löwdin's method, and our own script averages over energy, so counts and shares are approximate.", "A shell's centre is the mean energy of the middle 80% of its filled states, over all its element's atoms, and its marks are the means around their 10% and 90% points. Its count includes its share of the bonds, so a formally empty shell has one too.", "In our tests against measurement (in arXiv:1505.05245 and arXiv:2007.11150), r²SCAN put the d states of Zn and Cd 1.6 to 3.2 eV too high.", "Energies are from the valence-band top, and states are counted down to −17 eV. A shell may have gaps between its marks, so its centre is a mean and needn't be a level. Weight in a distant band can pull a mark far out, and the centre too.", "The shares of the highest filled and the lowest empty state are means over any states that are degenerate with them. Those within 0.3 eV can differ, since a flatter band nearby can outweigh that state.", "These states are calculated without spin–orbit coupling, which would split Se 4p.", "The remaining notes are on the crystal's structure and ground state.", "The gap in r²SCAN is typically 20 to 30% too narrow, by our tests."], "caution": "Some of these results are doubtful; see the notes after them.", "structure": {"cell": {"a": 5.427, "b": 5.458, "c": 6.532, "alpha": 113.81, "beta": 114.32, "gamma": 90.05}, "sites": [["Zn", "1a", 0, 0, 0], ["Ga", "1a", 0.2604, 0.7597, 0.4988], ["Ga", "1a", 0.4989, 0.518, 0.9976], ["Se", "1a", 0.1065, 0.1421, 0.7287], ["Se", "1a", 0.8692, 0.3859, 0.269], ["S", "1a", 0.3841, 0.8827, 0.2522], ["S", "1a", 0.6221, 0.63, 0.745]], "relaxed_in": "r²SCAN", "starting_structure": "a calculated one from the Open Quantum Materials Database"}, "values": {"filled_shells": {"Zn 3d": {"electrons_per_atom": 10.0, "centre_eV": -6.27, "lower_mark_eV": -6.6, "upper_mark_eV": -5.6}, "Ga 4s": {"electrons_per_atom": 1.0, "centre_eV": -7.31, "lower_mark_eV": -13.3, "upper_mark_eV": -4.2}, "Ga 4p": {"electrons_per_atom": 1.7, "centre_eV": null, "lower_mark_eV": null, "upper_mark_eV": -1.6}, "Se 4p": {"electrons_per_atom": 4.6, "centre_eV": -2.18, "lower_mark_eV": -5.4, "upper_mark_eV": -0.5}, "S 3p": {"electrons_per_atom": 4.7, "centre_eV": -2.62, "lower_mark_eV": -5.9, "upper_mark_eV": -0.7}}, "shares_within_0.3_eV_of_the_valence_band_top_percent": {"Se 4p": 62, "S 3p": 31, "Ga 4p": 2, "Zn 3d": 2, "the rest": 4}, "shares_within_0.3_eV_of_the_conduction_band_bottom_percent": {"Ga 4s": 32, "Se 4p": 14, "S 3p": 10, "Ga 4p": 1, "the rest": 42}, "shares_of_the_highest_filled_state_percent": {"Se 4p": 65, "S 3p": 27, "Ga 4p": 2, "Zn 3d": 2, "the rest": 4}, "shares_of_the_lowest_empty_state_percent": {"Ga 4s": 33, "Se 4p": 13, "S 3p": 8, "the rest": 46}}, "ground_state": {"method": "r²SCAN", "program": "our DFT code", "energy_above_hull_meV_per_atom": 5, "magnetic_order": "none"}, "notes_on_the_results": {"notes": ["Part of Ga 4p lies far down, among the s bands, which pull its lower mark down to −12.8 eV, and can pull its centre too, which comes out at −5.81 eV, so neither is given as a value.", "The rest of the states lies in shells that aren't named, such as most elements' outer s, or in no orbital, as between the atoms. At the conduction-band bottom it is so large that the named shells are a poor description. Most metals' empty p shells aren't projected on, so their neighbours' counts and shares take in part of that weight."]}, "run_times": {"this_property": ["Our DFT code, r²SCAN single point with density of states (7 atoms, 5×5×5 k-mesh, 1,584-point k-mesh for the density of states): 53 s on 16 vCPUs (AMD EPYC)."]}}